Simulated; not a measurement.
{"material": "amorphous SiO₂/largely crystalline HfO₂ with an oxide layer of 75% Sr and 25% Sc", "family": "dipole layers between amorphous silica and largely crystalline hafnia", "design": {"dopant": "Sc", "codopant": "Sr", "share": 75}, "added_cations_1e14_per_cm2": {"Sc": 1.81, "Sr": 5.44}, "method": "Learned potentials made this structure. NEP89 quenched the two films, and PET-MAD relaxed them, and then, with every mass set to 25 u, melted the middle of the stack at 5000 K, held it at 3200 K for 4.5 ps, cooled it to 1400 K in 9 ps and then to 100 K, and relaxed it. r²SCAN at 500 eV (PAW, Γ point, dipole correction) then relaxed it for up to 12 steps, towards 0.12 eV/Å. Atoms tagged 0 stayed where the potentials put them, and those tagged 2 moved as one body. The undoped stacks' and crystalline oxides' values were calculated beforehand in the DFT code, with the same PAW files. A threshold shift is the vacuum step of a blank, which is the same stack with a layer of HfO₂, less this stack's.", "check_against_measurements": "This method missed its check: for six elements, differences between mean shifts were 0.32 V off, where 0.25 was allowed and predicting no change gives 0.44. That supports a large change's direction, and not its size. The other quantities are unchecked. Measured with Sc alone, in other stacks: −0.05 V for a whole film of its oxide, with fixed charge taken out (Adachi et al., ECS Transactions 11(4), 157, 2007). Measured with Sr alone, in other stacks: the most negative of five caps of unknown dose (Kirsch et al., Applied Physics Letters, 2008), whose shifts were 0.25 to 0.6 V in size (Sivasubramani et al., VLSI Symposium 2007).", "limits": "There is no silicon channel, gate metal or fixed charge, and the layer was put at the interface by hand. The potentials have no explicit long-range electrostatics. PET-MAD's energies favour large dipoles more than r²SCAN's do, so it probably exaggerates differences between layers. The slab's free faces can set its gap. The melt's height is fixed by an assumed volume for each oxide, which the added thickness mostly repeats.", "note": "This is one small glass. Its step scatters from glass to glass by 0.6 to 1.2 V, depending on the layer, so only the mean of many is a prediction. A state's shares are as the DFT code divides it among the atoms, and another division would give other shares.", "zero_of_the_shifts": "The blank only adds HfO₂ to HfO₂, which should shift nothing, yet its vacuum step lies 0.26 ± 0.05 V from that of the stack with no layer, for an unknown cause. So the zero of these shifts is unsure by about that much, and those from the blank were mostly more negative than the measured ones.", "threshold_shift_of_all_cells_V": {"mean": -0.955, "standard_error": 0.077, "cells": 127, "mean_from_the_stack_with_no_layer": -0.691}, "r2SCAN": {"vacuum_step_hafnia_less_silica_eV": 0.872, "slab_gap_eV": 3.324, "highest_filled_state_shares": {"O": 0.96, "Si": 0.0, "Hf": 0.04, "Sc": 0.0, "Sr": 0.0}, "lowest_empty_state_shares": {"O": 0.67, "Si": 0.29, "Hf": 0.01, "Sc": 0.0, "Sr": 0.02}, "threshold_shift_V": -2.499, "largest_force_left_eV_per_angstrom": 0.109, "dopants": {"Sc": {"effective_coordination_number": 5.13, "oxygen_bond_angstrom": 2.084, "share_of_its_oxygens_on_Si": 0.73, "share_of_its_oxygens_on_Hf": 0.64}, "Sr": {"effective_coordination_number": 5.29, "oxygen_bond_angstrom": 2.511, "share_of_its_oxygens_on_Si": 0.38, "share_of_its_oxygens_on_Hf": 0.76}}, "Si_O_Si_bridges": 40, "oxygens_on_one_Si": 16, "O_O_bonds": 0}, "structure_from_the_learned_potentials": {"cell_angstrom": [10.5, 10.5, 29.0], "elements": "O O O Si O Si Si Si O O O O O O Si O Si Si O O O O O O Si O Si O O Si Si Si O Si O O O Si Si O O O O O O O O Si O O O Si O Si O O O O O O Si O Si O Si O Si O Si O Si O O O O O O O Hf O O O O O O Hf Hf Hf O Hf O Hf O O Hf O O O O O O O O O O Hf O O Hf O O O O Hf O Hf Hf O O O O Hf O Hf O O Hf O O O Hf Hf O O Hf Hf Hf Hf O Hf Hf O O Hf Sc Sc O O Sr O Sr O O O Sr O Sr Sr Sr O O", "tags": "10100011111111100111100011000101010111110011101110101110000000100111000011211211212212221111122212121121122211221111222221211221111121222221222111111111111111111", "positions_angstrom": [[6.584, 5.937, 10.782], [4.009, 0.845, 5.716], [9.191, 2.45, 17.347], [4.506, 9.771, 5.831], [3.148, 3.468, 6.183], [2.521, 4.906, 6.779], [3.549, 4.935, 9.702], [8.271, 3.092, 8.805], [6.48, 0.222, 12.135], [6.041, 4.539, 13.06], [7.159, 0.999, 14.69], [0.409, 8.504, 12.62], [2.243, 4.246, 10.321], [8.55, 4.842, 12.11], [3.675, 1.501, 12.987], [4.399, 2.02, 8.076], [7.486, 9.611, 6.022], [5.478, 2.768, 9.028], [8.255, 2.344, 12.866], [0.058, 3.244, 11.791], [8.753, 9.928, 13.04], [7.993, 0.663, 5.881], [10.472, 0.589, 6.265], [8.596, 8.468, 5.608], [5.534, 0.442, 10.899], [3.939, 6.319, 10.442], [9.773, 7.464, 6.164], [3.448, 8.718, 5.119], [9.188, 4.302, 8.293], [8.952, 3.288, 11.827], [3.411, 1.947, 6.778], [7.09, 5.48, 12.285], [0.634, 7.739, 5.274], [9.654, 3.582, 16.272], [2.069, 1.305, 7.436], [0.424, 0.435, 11.751], [6.534, 9.109, 14.082], [0.275, 7.65, 11.246], [5.991, 7.77, 13.344], [6.765, 3.319, 8.228], [2.666, 6.396, 6.071], [0.243, 10.16, 8.661], [9.485, 8.15, 10.303], [4.777, 3.918, 9.884], [8.48, 3.966, 15.286], [9.349, 5.873, 6.091], [5.614, 9.757, 9.791], [10.349, 10.068, 12.909], [1.314, 8.094, 9.989], [8.902, 1.745, 8.159], [6.037, 1.716, 10.077], [9.834, 4.478, 6.804], [5.327, 7.966, 11.79], [7.305, 10.445, 13.497], [8.394, 2.934, 10.356], [1.863, 9.152, 6.96], [10.144, 7.732, 7.74], [6.03, 9.548, 5.249], [9.42, 3.087, 5.999], [0.948, 4.583, 6.953], [9.185, 1.55, 6.559], [3.348, 5.159, 8.137], [5.431, 6.996, 10.413], [7.209, 9.273, 7.585], [2.166, 7.961, 5.845], [4.022, 0.758, 11.495], [0.021, 8.565, 9.078], [7.318, 6.856, 13.137], [1.078, 0.036, 7.321], [4.611, 9.432, 7.428], [5.838, 8.989, 8.383], [5.655, 7.423, 8.771], [1.285, 10.496, 16.858], [5.967, 5.8, 18.0], [1.72, 4.246, 23.828], [3.063, 2.878, 15.692], [8.53, 6.681, 18.891], [4.159, 0.737, 23.878], [9.809, 2.611, 19.296], [0.562, 3.024, 15.59], [1.756, 2.499, 21.871], [6.093, 2.458, 17.906], [1.719, 0.746, 23.825], [6.972, 7.74, 23.829], [0.542, 1.096, 20.222], [5.597, 4.24, 22.355], [0.349, 4.243, 22.353], [8.265, 5.989, 23.453], [0.245, 4.302, 20.16], [6.748, 2.378, 19.776], [8.369, 1.178, 19.49], [2.63, 7.078, 17.132], [6.325, 9.395, 18.042], [4.162, 4.239, 23.879], [5.597, 0.738, 22.356], [9.41, 0.742, 23.881], [0.717, 7.737, 17.694], [1.758, 9.491, 21.87], [8.904, 9.041, 16.533], [9.413, 4.241, 23.878], [3.548, 8.374, 18.304], [0.143, 7.705, 20.267], [9.728, 2.494, 22.063], [2.78, 5.315, 13.496], [1.871, 7.809, 15.427], [8.263, 9.489, 23.454], [9.733, 9.494, 22.065], [4.48, 2.489, 22.065], [4.955, 9.408, 19.377], [3.426, 3.417, 18.539], [7.007, 5.991, 21.869], [9.731, 5.991, 22.059], [1.92, 5.65, 18.354], [5.063, 4.106, 17.53], [5.878, 7.735, 20.214], [1.561, 4.466, 12.174], [8.262, 2.491, 23.455], [4.482, 9.488, 22.062], [7.008, 9.485, 21.872], [6.972, 4.243, 23.825], [1.721, 7.74, 23.822], [1.9, 3.943, 17.107], [1.758, 5.988, 21.866], [0.301, 9.012, 16.086], [10.349, 4.778, 17.206], [4.482, 5.989, 22.062], [0.346, 0.744, 22.355], [5.763, 0.652, 20.272], [3.326, 0.469, 19.514], [5.675, 4.165, 20.199], [4.131, 4.136, 14.446], [2.442, 2.132, 19.832], [9.413, 7.739, 23.875], [8.159, 3.947, 19.579], [0.349, 7.74, 22.35], [5.6, 7.738, 22.355], [3.013, 5.988, 23.451], [3.012, 2.49, 23.454], [4.162, 7.738, 23.879], [0.02, 6.118, 19.084], [3.013, 9.487, 23.453], [7.005, 2.489, 21.872], [6.969, 0.74, 23.825], [6.97, 5.752, 19.732], [1.705, 1.232, 15.332], [7.023, 3.014, 14.26], [4.93, 7.164, 14.358], [4.891, 2.351, 13.635], [7.629, 0.641, 16.962], [0.644, 6.181, 11.709], [1.597, 1.675, 10.377], [1.167, 2.488, 18.302], [3.473, 5.283, 16.376], [2.597, 2.687, 12.61], [7.012, 7.516, 16.469], [0.364, 10.353, 14.434], [8.33, 9.116, 19.834], [1.475, 9.491, 19.302], [2.86, 7.835, 13.309], [3.026, 0.422, 13.976], [5.714, 4.038, 15.653]]}, "structure_after_r2SCAN": {"cell_angstrom": [10.5, 10.5, 29.0], "elements": "O O O Si O Si Si Si O O O O O O Si O Si Si O O O O O O Si O Si O O Si Si Si O Si O O O Si Si O O O O O O O O Si O O O Si O Si O O O O O O Si O Si O Si O Si O Si O Si O O O O O O O Hf O O O O O O Hf Hf Hf O Hf O Hf O O Hf O O O O O O O O O O Hf O O Hf O O O O Hf O Hf Hf O O O O Hf O Hf O O Hf O O O Hf Hf O O Hf Hf Hf Hf O Hf Hf O O Hf Sc Sc O O Sr O Sr O O O Sr O Sr Sr Sr O O", "tags": "10100011111111100111100011000101010111110011101110101110000000100111000011211211212212221111122212121121122211221111222221211221111121222221222111111111111111111", "positions_angstrom": [[6.597, 5.875, 10.77], [4.009, 0.845, 5.716], [9.257, 2.222, 17.23], [4.506, 9.771, 5.831], [3.148, 3.468, 6.183], [2.521, 4.906, 6.779], [3.546, 4.897, 9.7], [8.264, 3.092, 8.801], [6.506, 0.142, 12.11], [6.072, 4.48, 13.068], [7.116, 0.892, 14.679], [0.353, 8.337, 12.617], [2.255, 4.171, 10.291], [8.562, 4.76, 12.133], [3.661, 1.44, 12.941], [4.399, 2.02, 8.076], [7.486, 9.611, 6.022], [5.486, 2.747, 9.034], [8.254, 2.225, 12.832], [0.038, 3.135, 11.753], [8.704, 9.758, 13.123], [7.993, 0.663, 5.881], [10.472, 0.589, 6.265], [8.596, 8.468, 5.608], [5.546, 0.414, 10.899], [3.944, 6.283, 10.43], [9.773, 7.464, 6.164], [3.448, 8.718, 5.119], [9.188, 4.302, 8.293], [8.938, 3.204, 11.825], [3.411, 1.947, 6.778], [7.108, 5.412, 12.278], [0.634, 7.739, 5.274], [9.723, 3.387, 16.198], [2.069, 1.305, 7.436], [0.282, 0.232, 11.684], [6.418, 9.016, 14.073], [0.242, 7.539, 11.211], [5.979, 7.656, 13.325], [6.764, 3.291, 8.207], [2.666, 6.396, 6.071], [0.243, 10.16, 8.661], [9.459, 8.089, 10.279], [4.801, 3.915, 9.867], [8.556, 3.847, 15.226], [9.349, 5.873, 6.091], [5.631, 9.753, 9.775], [10.293, 9.903, 12.914], [1.293, 8.059, 9.982], [8.902, 1.745, 8.159], [6.042, 1.699, 10.084], [9.834, 4.478, 6.804], [5.346, 7.908, 11.764], [7.251, 10.321, 13.504], [8.362, 2.927, 10.344], [1.863, 9.152, 6.96], [10.144, 7.732, 7.74], [6.03, 9.548, 5.249], [9.42, 3.087, 5.999], [0.948, 4.583, 6.953], [9.185, 1.55, 6.559], [3.348, 5.159, 8.137], [5.446, 6.944, 10.399], [7.209, 9.273, 7.585], [2.166, 7.961, 5.845], [4.029, 0.687, 11.456], [0.004, 8.561, 9.09], [7.342, 6.799, 13.113], [1.078, 0.036, 7.321], [4.611, 9.432, 7.428], [5.838, 8.989, 8.383], [5.655, 7.423, 8.771], [1.367, 10.281, 16.805], [6.118, 5.529, 17.956], [1.887, 3.937, 23.755], [3.109, 2.746, 15.569], [8.666, 6.407, 18.82], [4.326, 0.428, 23.805], [9.938, 2.334, 19.179], [0.612, 2.842, 15.488], [1.922, 2.191, 21.798], [6.21, 2.184, 17.844], [1.886, 0.437, 23.752], [7.139, 7.432, 23.756], [0.693, 0.821, 20.122], [5.764, 3.931, 22.282], [0.515, 3.934, 22.28], [8.432, 5.68, 23.38], [0.41, 3.995, 20.073], [6.897, 2.078, 19.71], [8.513, 0.886, 19.364], [2.722, 6.871, 17.06], [6.466, 9.08, 17.981], [4.329, 3.93, 23.806], [5.763, 0.43, 22.283], [9.576, 0.433, 23.808], [0.816, 7.505, 17.615], [1.924, 9.182, 21.798], [9.003, 8.789, 16.443], [9.579, 3.932, 23.805], [3.679, 8.118, 18.235], [0.294, 7.428, 20.195], [9.895, 2.185, 21.99], [2.782, 5.194, 13.424], [1.978, 7.63, 15.351], [8.43, 9.18, 23.381], [9.9, 9.185, 21.992], [4.647, 2.18, 21.992], [5.11, 9.114, 19.319], [3.504, 3.177, 18.456], [7.174, 5.683, 21.796], [9.898, 5.683, 21.986], [2.037, 5.427, 18.278], [5.186, 3.837, 17.558], [6.029, 7.433, 20.14], [1.556, 4.353, 12.146], [8.429, 2.182, 23.382], [4.648, 9.179, 21.99], [7.175, 9.177, 21.799], [7.138, 3.934, 23.752], [1.888, 7.431, 23.749], [1.985, 3.731, 17.045], [1.924, 5.679, 21.793], [0.404, 8.795, 16.033], [10.436, 4.546, 17.164], [4.649, 5.68, 21.989], [0.512, 0.436, 22.282], [5.935, 0.342, 20.19], [3.472, 0.228, 19.452], [5.81, 3.866, 20.094], [4.213, 4.134, 14.455], [2.541, 1.862, 19.746], [9.58, 7.43, 23.802], [8.307, 3.656, 19.521], [0.515, 7.431, 22.277], [5.767, 7.429, 22.282], [3.179, 5.679, 23.378], [3.178, 2.182, 23.381], [4.328, 7.429, 23.806], [0.158, 5.837, 19.046], [3.18, 9.179, 23.38], [7.172, 2.18, 21.799], [7.135, 0.431, 23.752], [7.125, 5.467, 19.676], [1.761, 1.067, 15.303], [7.04, 2.894, 14.258], [4.921, 6.929, 14.263], [4.866, 2.33, 13.531], [7.716, 0.361, 16.899], [0.614, 6.051, 11.596], [1.524, 1.535, 10.42], [1.274, 2.225, 18.166], [3.582, 5.105, 16.311], [2.507, 2.517, 12.502], [7.215, 7.172, 16.492], [0.408, 10.197, 14.392], [8.498, 8.837, 19.771], [1.625, 9.22, 19.252], [2.877, 7.77, 13.232], [3.063, 0.307, 13.907], [5.789, 3.859, 15.649]]}, "run_times": ["melt and quench of 2 cells with the learned potential PET-MAD, 64 runs (161 atoms): 1,983 to 5,101 s each on 4 vCPUs (AMD EPYC, Intel Xeon).", "r²SCAN relaxation, 127 runs (161 atoms): 94 to 748 s each on 16 vCPUs (AMD EPYC, Intel Xeon).", "HSE06 single point, 4 runs (161 atoms): 388 to 964 s each on 16 vCPUs (AMD EPYC, Intel Xeon)."]}